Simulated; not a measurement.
{"formula": "CaZn(CO3)2", "space_group": "R-3", "property": "orbital make-up of the electronic states", "method": {"name": "r²SCAN, with Löwdin's projections of the states", "program": "our DFT code", "known_error": "In our tests on 61 crystals, our DFT code and VASP agreed within 0.05 eV on a centre and 1 point on a share nine times in ten, but another choice of orbitals often changes a share by 10 to 60% of itself, and typically moves a centre by 0.1 eV, or by 0.3 for an early metal's d and 0.7 for a metal's p."}, "notes": ["Our DFT code projects the states on free atoms' orbitals, made orthogonal by Löwdin's method, and our own script averages over energy, so counts and shares are approximate.", "A shell's centre is the mean energy of the middle 80% of its filled states, over all its element's atoms, and its marks are the means around their 10% and 90% points. Its count includes its share of the bonds, so a formally empty shell has one too.", "What a shell has below the lowest energy that is counted, as in the 2s bands of N, O and F, is left out, so its count can be short.", "In our tests against measurement (in arXiv:1505.05245 and arXiv:2007.11150), r²SCAN put the d states of Zn and Cd 1.6 to 3.2 eV too high.", "Energies are from the valence-band top, and states are counted down to −12 eV, or −17 for Zn 3d. A shell may have gaps between its marks, so its centre is a mean and needn't be a level. Weight in a distant band can pull a mark far out, and the centre too.", "The shares of the highest filled and the lowest empty state are means over any states that are degenerate with them. Those within 0.3 eV can differ, since a flatter band nearby can outweigh that state.", "The empty d shell of Ca is projected on for the shares, and not for the counts.", "The d shell of Ca is wide enough to take in part of the neighbours' states, so its weight in the filled states can be too high.", "The remaining notes are on the crystal's structure and ground state.", "The gap in r²SCAN is typically 20 to 30% too narrow, by our tests."], "caution": "Some of these results are doubtful; see the notes after them.", "structure": {"cell": {"a": 4.811, "c": 16.013}, "sites": [["Ca", "3a", 0, 0, 0], ["Zn", "3b", 0, 0, 0.5], ["C", "6c", 0, 0, 0.2423], ["O", "18f", 0.0278, 0.28, 0.2437]], "relaxed_in": "r²SCAN", "starting_structure": "a calculated one from the Materials Project"}, "values": {"filled_shells": {"Zn 3d": {"electrons_per_atom": 10.0, "centre_eV": -4.04, "lower_mark_eV": -5.3, "upper_mark_eV": -2.4}, "C 2p": {"electrons_per_atom": 1.4, "centre_eV": -6.26, "lower_mark_eV": -7.0, "upper_mark_eV": -4.5}, "O 2p": {"electrons_per_atom": 4.9, "centre_eV": -3.38, "lower_mark_eV": -7.4, "upper_mark_eV": -0.7}}, "shares_within_0.3_eV_of_the_valence_band_top_percent": {"O 2p": 90, "Zn 3d": 7, "Ca 3d": 1, "the rest": 1}, "shares_within_0.3_eV_of_the_conduction_band_bottom_percent": {"C 2p": 36, "O 2p": 20, "Ca 3d": 1, "the rest": 43}, "shares_of_the_highest_filled_state_percent": {"O 2p": 91, "Zn 3d": 7, "the rest": 1}, "shares_of_the_lowest_empty_state_percent": {"C 2p": 37, "O 2p": 18, "the rest": 44}}, "ground_state": {"method": "r²SCAN", "program": "our DFT code", "energy_above_hull_meV_per_atom": 1, "magnetic_order": "none"}, "notes_on_the_results": {"notes": ["The rest of the states lies in shells that aren't named, such as most elements' outer s, or in no orbital, as between the atoms. At the conduction-band bottom it is so large that the named shells are a poor description. Most metals' empty p shells aren't projected on, so their neighbours' counts and shares take in part of that weight."]}, "run_times": {"this_property": ["Our DFT code, r²SCAN single point with density of states, 2 runs (10 atoms, 6×6×6 k-mesh, 14×14×14 k-mesh for the density of states): 7 to 16 s each on 16 vCPUs (AMD EPYC).", "Of these, the runs added for the analysis of the shells used 1.9 vCPU-minutes.", "Of these, the runs added for the analysis of the band edges used 4.3 vCPU-minutes."]}}